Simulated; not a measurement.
{"formula": "ZrTi3Sb2", "space_group": "Pmc2_1", "property": "electric field gradients and quadrupole couplings", "method": {"name": "r²SCAN", "program": "dft", "known_error": "In our tests on 74 crystals, none a known magnet or with a U, 83 quadrupole couplings lay typically 10% from the measured ones, but small ones can be far off, and in four salts with nearly degenerate d orbitals Fe's Mössbauer splittings were mostly 1.6 to 3 times too large."}, "notes": ["The gradients are for atoms at rest. Vzz is the tensor's principal value of largest size. A coupling is the size of eQVzz/h, for the isotope's tabulated quadrupole moment Q (Stone, IAEA, INDC(NDS)-0833, 2021). A site's number counts its element's sites in the structure's order.", "Spin–orbit coupling is left out, which can move the gradients at and beside Sb. In our tests it moved some heavy elements' by next to nothing, and Bi's in Bi₂Se₃ by over half.", "The gradients are those of the magnetic state, whose order, uneven filling of the orbitals or slight distortion can give a site a gradient or an asymmetry that the structure's symmetry forbids. Where it makes a site's atoms differ, the largest is given. An NQR line leaves out the hyperfine field of that order, which would split it.", "The remaining notes are on the crystal's structure and ground state.", "r²SCAN can give a metal moments that are too large, or that the real one lacks, and can choose the wrong order."], "caution": "Some of these results are doubtful; see the notes after them.", "structure": {"cell": {"a": 4.55, "b": 8.73, "c": 5.883}, "sites": [["Zr", "2a", 0, 0.0433, 0], ["Ti", "2a", 0, 0.2983, 0.478], ["Ti", "2b", 0.5, 0.211, 0.7605], ["Ti", "2b", 0.5, 0.4613, 0.2426], ["Sb", "2a", 0, 0.3806, 0.9491], ["Sb", "2b", 0.5, 0.1318, 0.2965]], "relaxed_in": "r²SCAN", "starting_structure": "a calculated one from the Alexandria database"}, "values": {"sites": {"Zr": {"Vzz_1e21_V_per_m2": -6.06, "asymmetry": 0.01, "isotope": "91Zr", "quadrupole_coupling_size_MHz": 25.8, "highest_NQR_line_MHz": 7.74}, "Ti1": {"Vzz_1e21_V_per_m2": 2.91, "asymmetry": 0.59, "isotope": "49Ti", "quadrupole_coupling_size_MHz": 17.4, "highest_NQR_line_MHz": 3.58}, "Ti2": {"Vzz_1e21_V_per_m2": 2.65, "asymmetry": 0.94, "isotope": "49Ti", "quadrupole_coupling_size_MHz": 15.8, "highest_NQR_line_MHz": 3.07}, "Ti3": {"Vzz_1e21_V_per_m2": -2.9, "asymmetry": 0.31, "isotope": "49Ti", "quadrupole_coupling_size_MHz": 17.3, "highest_NQR_line_MHz": 3.67}, "Sb1": {"Vzz_1e21_V_per_m2": -5.63, "asymmetry": 0.56, "Vzz_axis": "towards a neighbouring Ti", "isotope": "121Sb", "quadrupole_coupling_size_MHz": 74.0, "highest_NQR_line_MHz": 21.0}, "Sb2": {"Vzz_1e21_V_per_m2": 3.11, "asymmetry": 0.43, "Vzz_axis": "at 72° to its shortest bond (to Ti)", "isotope": "121Sb", "quadrupole_coupling_size_MHz": 40.8, "highest_NQR_line_MHz": 11.8}}}, "ground_state": {"method": "r²SCAN", "program": "dft", "energy_above_hull_meV_per_atom": 109, "magnetic_order": "antiferromagnetic"}, "notes_on_the_results": {"notes": ["By Löwdin's projections, Sb1's p orbital along the axis of Vzz holds 1.28 electrons, and the two across it 1.28 each on average; Sb2's p orbital along the axis of Vzz holds 1.26 electrons, and the two across it 1.27 each on average. These counts move charge from anions to cations, so they compare only between sites with like neighbours, and to about 0.03 electron. In our tests an imbalance of under 0.2 electron followed the gradient poorly.", "At Zr, Ti1, Ti2 and Ti3, a coarser mesh of k-points may change the gradient by up to a quarter, or by 0.04 × 10²¹ V/m² where it is small.", "Where the asymmetry is near 1, Vzz's sign and axis say little.", "The remaining notes are on the crystal's structure and ground state.", "Started from a learned potential's guess instead, DFT relaxes the crystal into another form, with space group Pmc2_1 and 19.81 Å³ per atom, which is 81 meV per atom lower, and which the energy above the hull doesn't count."]}, "run_times": {"this_property": ["r²SCAN single point with electric field gradients, 2 runs (12 atoms, spin-polarised): 72 s (378 k-points) and 5.1 min (800 k-points) on 16 vCPUs.", "r²SCAN single point (12 atoms, 378 k-points, spin-polarised): 3.7 min on 16 vCPUs (Intel Xeon).", "Together these used 2.6 vCPU-hours."]}}